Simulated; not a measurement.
{"formula": "YAg3P2S8", "space_group": "C2/c", "property": "surface energy and band edges", "of": {"face": "(1 1 0)", "termination": "AgS, with Ag at 0.26 Å and S at 1.55 Å beneath it as cut"}, "method": {"name": "r²SCAN on a slab, with HSE06 for the band edges that are marked so", "program": "dft", "known_error": "In our tests on ten faces, ionisation energies were on average 0.4 eV off in HSE06 and 0.8 in r²SCAN, and up to 1.1 and 1.7 too low (MgO), and seven faces' affinities 0.3 and 0.4 eV off on average, and up to 0.9 and 1.2; the surface energy is untested."}, "notes": ["The cut isn't flat, but goes round some atoms.", "The cut breaks 12.5 Ag–S (2.59 to 2.72 Å) bonds per nm², for the two new faces together.", "The slab is bare and stoichiometric. A learned potential (PET-OMat) chose its cut and starting positions, from which r²SCAN relaxed it, with its middle held. A reconstruction may have been missed.", "The remaining notes are on the crystal's structure and ground state.", "r²SCAN puts Cu's and Ag's filled d levels too high, so such a compound's gap is typically 0.6 to 1.1 eV too narrow, and can close."], "structure": {"cell": {"a": 17.012, "b": 9.281, "c": 9.454, "beta": 123.32}, "sites": [["Ag", "4e", 0, 0.0681, 0.25], ["Ag", "8f", 0.151, 0.1138, 0.7749], ["Y", "4e", 0, 0.4672, 0.25], ["P", "8f", 0.098, 0.2575, 0.0679], ["S", "8f", 0.0419, 0.3224, 0.5803], ["S", "8f", 0.1251, 0.0527, 0.0235], ["S", "8f", 0.1346, 0.2636, 0.3123], ["S", "8f", 0.1684, 0.4057, 0.0195]], "relaxed_in": "r²SCAN", "starting_structure": "a calculated one from the Materials Project", "slab": {"atoms": 84, "thickness_A": 23.3, "surface_cell": {"a": 9.45, "b": 9.74, "gamma": 60.6}}}, "values": {"surface_energy_J_per_m2": 0.32, "ionisation_energy_eV": 5.4, "electron_affinity_eV": 3.12, "ionisation_energy_hse06_eV": 5.82, "electron_affinity_hse06_eV": 2.82, "gap_at_face_eV": 2.28, "tensile_surface_stress_averaged_over_directions_N_per_m": -0.2, "outer_atoms_move_out_from_slab_middle_A": {"S": 0.04, "Ag": -0.78}}, "ground_state": {"method": "r²SCAN", "program": "dft", "energy_above_hull_meV_per_atom": 0, "magnetic_order": "none"}, "run_times": {"this_property": ["The learned potential PET-OMat, first guess at the structure, which DFT may not use (28 atoms): 9 s on 4 vCPUs (AMD EPYC).", "The learned potential PET-OMat, screening and relaxations of candidate slabs, 4 runs: from 2.8 min (at most 128 atoms, 1 face) to 13 min (at most 128 atoms, 16 faces) on 16 vCPUs (AMD EPYC), summing to 24 min.", "r²SCAN relaxation in a fixed cell, 8 runs (4 k-points, cell with vacuum): from 22 s (56 atoms, 7 steps) to 68 s (84 atoms, 9 steps) on 16 vCPUs (AMD EPYC), summing to 5.8 min.", "r²SCAN single point, 15 runs: from 10 s (28 atoms, 36 k-points) to 49 s (84 atoms, 9 k-points, cell with vacuum) on 16 vCPUs, summing to 6.1 min.", "r²SCAN single point with band energies, 4 runs (84 atoms, 9 k-points, cell with vacuum): from 76 s to 98 s (both of those: bands at 14 k-points) on 16 vCPUs (AMD EPYC), summing to 5.8 min.", "r²SCAN single point with band energies (28 atoms, 16 k-points, bands at 1 k-point): 20 s on 4 vCPUs (AMD EPYC).", "HSE06 single point with band energies (28 atoms, 16 k-points, bands at 3 k-points): 27 s on 32 vCPUs (AMD EPYC).", "HSE06 single point, 4 runs (56 atoms, 4 k-points, cell with vacuum): 99 s to 2.1 min each on 16 vCPUs (AMD EPYC), summing to 7.6 min.", "Together these used 13 vCPU-hours.", "These runs were for 4 cuts of its faces together."]}}